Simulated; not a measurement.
{"formula": "LiVO2(TeO3)", "space_group": "P2_12_12_1", "property": "point defect", "of": {"defect": "Mo on V's site"}, "method": {"name": "HSE06 supercell at one k-point, with the atoms held where r²SCAN left them after a search in PBEsol, and corrected for its size", "program": "VASP 6.6.1, with our DFT code for the band gap and the permittivities, and pydefect 0.10.1 for the correction"}, "notes": ["Charges from +1 to −1 were calculated, in a supercell of 64 atoms whose images lie 9.8 Å apart. There, at one mean-value k-point, away from Γ, VASP relaxed ten defect structures with PBEsol, and then, with r²SCAN, the best at each charge that the defect held. A relaxation stops, often at its first step in the second functional, once it is predicted to gain under 4 meV more in the first or 8 meV in the second, and that gain is counted. One that runs out of steps may have up to 50 meV left. The size correction (after Kumagai and Oba) uses a static permittivity of 11 to 21 by axis.", "Only the nearest neighbours are listed, so longer bonds may be left out.", "In such a compound of V, HSE06's gap may be too wide as well as too narrow, and the levels' depths err with it.", "The remaining notes are on the crystal's structure and ground state.", "In a chromate or an alkali metal's vanadate, the gap in r²SCAN can be too wide, as four were by 15 to 23% in our tests."], "caution": "Some of these results are doubtful; see the notes after them.", "structure": {"cell": {"a": 5.132, "b": 8.331, "c": 9.577}, "sites": [["Li", "4a", 0.037, 0.1195, 0.0262], ["V", "4a", 0.0419, 0.4767, 0.1482], ["Te", "4a", 0.037, 0.1845, 0.6466], ["O", "4a", 0.1589, 0.508, 0.3094], ["O", "4a", 0.1647, 0.0238, 0.5312], ["O", "4a", 0.1843, 0.6758, 0.0811], ["O", "4a", 0.2156, 0.1006, 0.8077], ["O", "4a", 0.2124, 0.3244, 0.0897]], "relaxed_in": "r²SCAN", "starting_structure": "a calculated one from the Materials Project"}, "values": {"host_band_gap_eV": 4.02, "stable_charges": [1, 0], "further_charges_may_be_stable": true, "transition_levels": [{"charges": "+1/0", "above_valence_band_eV": 2.11, "below_conduction_band_eV": 1.91}]}, "ground_state": {"method": "r²SCAN", "program": "our DFT code", "energy_above_hull_meV_per_atom": 0, "magnetic_order": "none"}, "notes_on_the_results": {"notes": ["VASP then ran HSE06 on two of the defect's structures and on the perfect cell, with the atoms held. Those are the states that were stable in r²SCAN or might become so, with any other spin that lay lowest in PBEsol but that neither of the two could hold, and the hybrid hasn't tested any other charge. The valence-band top is the perfect cell's highest level, moved by r²SCAN's step from its k-point to the true top, and the gap of 4.0 eV is HSE06's by our DFT code. These values leave out spin–orbit coupling, which hardly changes the ground state's gap.", "As the Fermi level rises through the gap, the defect's charge goes from +1 to 0. (+1/0) lies 2.11 eV above the valence-band top and 1.91 eV below the conduction-band bottom. No negative state was found to be stable in the gap (but no starting structure put a second electron into the first one's distortion).", "Counting from the valence-band top, the study from r²SCAN's energies, in the same gap, has (+1/0) at 2.50 eV. That study's energy at a charge of 0 isn't plain r²SCAN's, whose self-interaction tends to spread a carrier. The trapped electron's energy is taken from its orbital, as calculated in the same structure without that carrier.", "At a charge of +1, it has 5 O at 1.73 to 2.07 Å, where V had 5 O at 1.64 to 2.06 Å. At a charge of 0, with one unpaired electron and 87% of the atoms' spin on one V, it has 4 O at 1.74 to 1.91 Å, where V had 4 O at 1.64 to 1.92 Å.", "At a charge of 0, HSE06 leaves a force of 1.1 eV/Å, net of any in the perfect cell, on an atom, so that state might gain up to some tenths of an eV by relaxing. With self-interaction taken out, the study in r²SCAN traps an electron 1.52 eV from the conduction-band bottom, at a charge of 0. Methods can differ by half an eV or more on such a carrier, even on one structure.", "Where Mo has a partly filled d or f shell, its levels are less sure, since its structures and spins come from semilocal functionals, and a hybrid too can misplace such a shell. At a charge of −1 the extra electrons spread widely from each of the search's usual starting structures that settled in PBEsol, whose conduction band lies too low. A DX centre isn't ruled out.", "The remaining notes are on the crystal's structure and ground state.", "Learned potentials relaxed some other structures of this formula and put them higher, and DFT didn't calculate them, so one may still be lower."], "on_the_method": {"known_error": "Twenty donors' levels were 0.13 eV from measured ones on average, but the eight deeper than 0.1 eV were 0.3 off and the worst 1.2."}}, "run_times": {"this_property": ["Our DFT code, r²SCAN single point (32 atoms, 24 k-points): 14 s on 4 vCPUs (Intel Xeon).", "Our DFT code, HSE06 single point (32 atoms, 45 k-points): 3.2 min on 16 vCPUs (Intel Xeon).", "Our DFT code, r²SCAN single point with band energies (32 atoms, 54 k-points, bands at 4 k-points): 7 s on 16 vCPUs (AMD EPYC).", "Our DFT code, r²SCAN DFPT Γ-point phonons, permittivity and Born charges with their ground state (32 atoms, 24 k-points, further k-points of its own for the field's response): 2.3 min on 16 vCPUs (Intel Xeon).", "pydefect, finite-size charge corrections, 18 runs: 2 to 4 s each on 4 vCPUs, summing to 52 s.", "Its runs, timed or not, include those on the perfect crystal, and the semilocal search for the defect's structures."]}}